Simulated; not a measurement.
{"formula": "Ag2TeF6", "space_group": "P4_2/mnm", "property": "refractive index and optical absorption", "method": {"name": "r²SCAN by independent particles, moved to HSE06's gap, without excitons, local fields, phonons or spin–orbit coupling", "program": "dft", "known_error": "In our tests on 54 crystals with direct gaps over 1.2 eV, it missed the refractive index measured below the gap by 3% on average, while Abbe numbers were about a quarter too high, and absorption near the edge was often only half the measured."}, "notes": ["If p, d or f levels of Te form a band edge, spin–orbit coupling mixes them, which can brighten a weak or forbidden transition, though not one that parity forbids.", "The onsets rest on HSE06's gap, which is too narrow in such halides, and leave out excitons, which lower a real edge and so take back part of that error. In our tests on five, that gap lay from 1.5 eV under the measured edge of absorption to 0.3 above it.", "Coordinates of k are in the reciprocal axes of the conventional cell.", "The remaining notes are on the crystal's structure and ground state.", "r²SCAN puts Cu's and Ag's filled d levels too high, so such a compound's gap is typically 1 to 2 eV too narrow, and can close."], "caution": "Some of these results are doubtful; see the notes after them.", "values": {"refractive_index_at_long_wavelengths": 1.74, "electronic_permittivity": 3.01, "refractive_index_at_589_nm": 1.78, "refractive_index_at_589_nm_by_polarisation": {"across c": 1.78, "along c": 1.8}, "birefringence_at_long_wavelengths": 0.028, "birefringence_at_589_nm": 0.027, "abbe_number": 20, "onset_of_direct_absorption_at_1_per_μm_eV": 4.44, "onset_above_band_gap_eV": 0.41, "onset_of_direct_absorption_at_10_per_μm_eV": 4.49, "direct_absorption_at_589_nm_per_μm": 0, "efficiency_of_an_ideal_solar_cell_0.5_μm_thick_by_direct_absorption_percent": 0.0}, "structure": {"cell": {"a": 5.33, "c": 10.876}, "sites": [["Ag", "4e", 0, 0, 0.3356], ["Te", "2a", 0, 0, 0], ["F", "4f", 0.2758, 0.2758, 0], ["F", "8j", 0.3163, 0.3163, 0.3567]], "relaxed_in": "r²SCAN", "starting_structure": "a calculated one from the Open Quantum Materials Database"}, "ground_state": {"method": "r²SCAN", "program": "dft", "energy_above_hull_meV_per_atom": 91, "magnetic_order": "none"}, "notes_on_the_results": {"notes": ["Every transition is moved up by 1.13 eV, which makes the least direct gap 4.44 eV, as in HSE06. The band gap in HSE06 is 4.03 eV, and without phonons nothing is absorbed between the two.", "The transition across r²SCAN's least direct gap, at a point near k = (0.3, 0.29, 0), is weak: its Kane energy 2|p|²/m is 0.19 eV, as a mean over polarisations (0.28 across c and 0.00 along c). The first transition at that point whose mean Kane energy is 1 eV or more lies 0.53 eV higher. But absorption is strong just above that gap, so the transition across the least direct gap doesn't describe the edge.", "The polarisations' onsets lie close together: their spread, from where one reaches 1 per μm to where all do, is 0.01 eV.", "Up to 11 eV, the mean ε₂, smoothed, has 5 peaks, of which the lowest in energy and the most prominent are 3.4 at 4.7 eV, 3.5 at 6.1 eV, 1.7 at 6.9 eV and 2.7 at 10.3 eV.", "Spin–orbit coupling, which is left out, narrows the least direct gap by 0.12 eV, and may move the onsets by as much."]}, "run_times": {"this_property": ["HSE06 single point with band energies (18 atoms, 75 k-points, bands at 7 k-points): 71 s on 16 vCPUs (AMD EPYC).", "r²SCAN single point with independent-particle optics, 2 runs (18 atoms, 64 k-points): 15 s (1 k-point for the optics, 31 empty bands) and 6.0 min (63 empty bands) on 4 vCPUs (AMD EPYC).", "Together these used 44 vCPU-minutes."]}}